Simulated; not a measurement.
{"formula": "Pb5Ge3O11", "space_group": "P-6", "property": "band gap", "method": {"name": "HSE06, without phonons or spin–orbit coupling, but for the values that name the coupling", "program": "dft", "known_error": "In our tests on 31 oxides and halides of Zn, Cd, Ga, In, Ge, Sn or Sb, HSE06's gap was nearly always narrower than the measured one, by 0.55 eV on average."}, "notes": ["The change that spin–orbit coupling makes to the gap is from HSE06 made self-consistent with it.", "HSE06's band edges weren't searched for again with the coupling, so its gap with that may really be narrower."], "caution": "The crystal's structure or ground state is in some doubt; see the notes after the results.", "structure": {"cell": {"a": 10.246, "c": 10.697}, "sites": [["Pb", "1a", 0, 0, 0], ["Pb", "1c", "1/3", "2/3", 0], ["Pb", "2g", 0, 0, 0.3256], ["Pb", "2h", "1/3", "2/3", 0.3385], ["Pb", "3k", 0.4116, 0.0797, 0.5], ["Pb", "6l", 0.4049, 0.3332, 0.183], ["Ge", "3k", 0.0507, 0.724, 0.5], ["Ge", "6l", 0.0601, 0.3486, 0.1526], ["O", "3j", 0.0236, 0.4015, 0], ["O", "3k", 0.08, 0.2494, 0.5], ["O", "3k", 0.1482, 0.6237, 0.5], ["O", "6l", 0.1795, 0.0248, 0.1656], ["O", "6l", 0.1827, 0.7412, 0.1598], ["O", "6l", 0.3239, 0.2492, 0.3736], ["O", "6l", 0.4327, 0.0088, 0.2635]], "relaxed_in": "r²SCAN", "starting_structure": "a calculated one from the Materials Project"}, "values": {"band_gap_eV": 3.39, "gap_type": "indirect", "valence_top_at": "A", "conduction_bottom_at": "M", "least_direct_gap_eV": 3.46, "least_direct_gap_at": "M", "band_gap_with_spin_orbit_eV": 3.24, "least_direct_gap_with_spin_orbit_eV": 3.29}, "measured": ["Measured on Pb5Ge3O11 (P3): band gap 3.2 eV (single crystal, approximate)."], "ground_state": {"method": "r²SCAN", "program": "dft", "energy_above_hull_meV_per_atom": 1, "band_gap_eV": 2.7, "band_gap_with_spin_orbit_eV": 2.55, "magnetic_order": "none"}, "notes_on_the_results": {"notes": ["The remaining notes are on the crystal's structure and ground state.", "The ground state's band edges weren't searched for again with spin–orbit coupling, so its gap with that may be too wide."]}, "run_times": {"this_property": ["HSE06 single point with band energies, 2 runs (57 atoms, 2×2×2 k-mesh): 68 s (bands at 2 k-points) and 71 s (bands at 1 k-point) on 32 vCPUs (Intel Xeon).", "HSE06+SOC single point with band energies (57 atoms, 2×2×2 k-mesh, bands at 1 k-point): 11 min on 32 vCPUs (Intel Xeon).", "Together these used 7.0 vCPU-hours."]}}